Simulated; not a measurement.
{"formula": "C16H20MnN6O8", "space_group": "P-1", "property": "effective masses", "method": {"name": "r²SCAN+rVV10 without spin–orbit coupling or phonons, as the bare bands' conductivity masses, averaged over each edge's carriers at 300 K", "program": "The DFT code and BoltzTraP2 26.3.1"}, "notes": ["A carrier's mass is the harmonic mean over directions.", "The distance to the next band is the least at one k-point, among the states within 0.1 eV of the edge.", "A density-of-states mass is that of one band with both spins which would hold as many carriers.", "The moments are held in their order, which a real crystal may have lost at 300 K. Another order, even of nearly the same energy, can halve or double a heavy mass.", "Values are capped at 50 mₑ. A heavier mass is only rough, and the interpolation's noise can make it far too light.", "Coordinates of k are in the reciprocal axes of the conventional cell.", "The remaining notes are on the crystal's structure and ground state.", "Without a U, the gap in r²SCAN+rVV10 of a compound with moments on an open d shell can be several times too narrow.", "r²SCAN+rVV10 can choose the wrong magnetic order, or give one to a crystal that really has none."], "caution": "Some of these results are doubtful; see the notes after them.", "structure": {"cell": {"a": 7.42, "b": 7.49, "c": 8.773, "alpha": 84.75, "beta": 72.37, "gamma": 69.05}, "sites": [["Mn", "1a", 0, 0, 0], ["C", "2i", 0.0583, 0.2444, 0.4384], ["C", "2i", 0.109, 0.6522, 0.4438], ["C", "2i", 0.1371, 0.7105, 0.2842], ["C", "2i", 0.1518, 0.0234, 0.6408], ["C", "2i", 0.1932, 0.0773, 0.481], ["C", "2i", 0.2801, 0.8415, 0.6867], ["C", "2i", 0.3109, 0.5935, 0.155], ["C", "2i", 0.3698, 0.954, 0.3663], ["O", "2i", 0.1774, 0.4522, 0.7981], ["O", "2i", 0.2245, 0.1343, 0.0013], ["O", "2i", 0.2313, 0.7881, 0.8331], ["O", "2i", 0.4224, 0.9915, 0.2197], ["N", "2i", 0.0085, 0.871, 0.2435], ["N", "2i", 0.4393, 0.7311, 0.5794], ["N", "2i", 0.477, 0.7929, 0.4257], ["H", "2i", 0.0836, 0.291, 0.3154], ["H", "2i", 0.1687, 0.3756, 0.8939], ["H", "2i", 0.2009, 0.5657, 0.823], ["H", "2i", 0.2217, 0.5252, 0.471], ["H", "2i", 0.2746, 0.0989, 0.0959], ["H", "2i", 0.2583, 0.5124, 0.0911], ["H", "2i", 0.3747, 0.6842, 0.0675], ["H", "2i", 0.3505, 0.0882, 0.9115], ["H", "2i", 0.3983, 0.3018, 0.6535], ["H", "2i", 0.426, 0.4915, 0.2035]], "relaxed_in": "r²SCAN+rVV10", "starting_structure": "a measured one from the Crystallography Open Database"}, "values": {"electron_mass_mₑ": 3.1, "electron_masses_by_direction_mₑ": {"at 9° from [1−10]": 1.9, "at 13° from [110]": 3.0, "at 16° from the normal to the ab plane": 8.8}, "electron_density_of_states_mass_mₑ": 2.8, "effective_density_of_conduction_states_at_300_K_per_cm3": 1.2e+20, "conduction_bottom_at": "zone-boundary point k = (0.5, 0, 0.5)", "distance_to_the_next_conduction_band_of_its_spin_eV": 0.34, "distance_to_the_conduction_bottom_of_the_other_spin_eV": 0.02, "hole_mass_mₑ": "over 50", "hole_masses_by_direction_mₑ": {"at 3° from [1−10]": "over 50", "at 19° from [10−1]": "over 50", "at 10° from [111]": "over 50"}, "hole_density_of_states_mass_mₑ": 15, "effective_density_of_valence_states_at_300_K_per_cm3": 1.4e+21, "valence_top_at": "zone-boundary point k = (0, 0.5, −0.5)", "distance_to_the_next_valence_band_of_its_spin_eV": 0.26, "distance_to_the_valence_top_of_the_other_spin_eV": 1.07}, "ground_state": {"method": "r²SCAN+rVV10", "program": "dft", "energy_above_hull_meV_per_atom": 173, "magnetic_order": "ferromagnetic", "kind_of_order_is_decided_in_this_method": false}, "notes_on_the_results": {"notes": ["Holes, whose edge lies at the zone-boundary point k = (0, 0.5, −0.5): 79 mₑ at 3° from [1−10], 360 at 19° from [10−1] and 3000 at 10° from [111], with a harmonic mean of 190. Their density-of-states mass, that of one band with both spins which would hold as many carriers as all their valleys do, is 14.9 mₑ. At the edge's own wavevector, the next band of its spin lies 0.33 eV lower. Among the states within 0.1 eV of the edge, that vertical distance falls to about 0.26 eV. The other spin's edge lies about 1.07 eV lower.", "HSE06 puts the valence top at zone-boundary point k = (0.5, 0, 0.5), so the holes' masses may differ from these.", "The gap of these bands, 1.20 eV, is well under HSE06's, 2.81, so their edges may be other states than the real ones, or have other shapes.", "The remaining notes are on the crystal's structure and ground state.", "Its volume ends 7% smaller than in the measured structure from which it began. The calculation leaves out thermal and zero-point expansion.", "The magnetic order is undecided, since the lowest states are too close to rank with confidence. The spins lie 7.4 Å or more apart and hardly couple, so they would be paramagnetic at all but the lowest temperatures."], "on_the_method": {"known_error": "We have no test on magnets or on crystals of molecules or on bands as narrow as its electrons' and holes', whose masses depend strongly on the functional, and whose real carriers often hop as small polarons."}}, "run_times": {"this_property": ["r²SCAN+rVV10 single point with band energies, 6 runs (51 atoms, 96 k-points, spin-polarised): from 43 s (bands at 44 k-points) to 3.0 min (bands at 320 k-points) on 16 vCPUs, summing to 7.7 min.", "BoltzTraP2, band interpolation and Boltzmann transport (51 atoms, 6 bands, 371 irreducible k-points): 4 s on 4 vCPUs (AMD EPYC).", "Together these used 2.1 vCPU-hours."]}}